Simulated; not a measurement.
{"formula": "CaAu2Sb", "space_group": "Fm-3m", "property": "Mössbauer parameters", "of": {"nucleus": "197Au"}, "method": {"name": "r²SCAN", "program": "dft", "known_error": "In our tests on ten salts, and no alloy, its splittings missed the measured ones by 0.4 mm/s on average, and by as much where they were small."}, "notes": ["The parameters are for atoms at rest. They are calculated with harder PAW data than usual. Velocities are for the γ ray of 77.3 keV.", "The line was fitted to shifts from −1.47 to +2.45 mm/s, so one outside that range may be further off.", "The values leave out spin–orbit coupling."], "structure": {"cell": {"a": 7.054}, "sites": [["Ca", "4a", 0, 0, 0], ["Au", "8c", 0.25, 0.25, 0.25], ["Sb", "4b", 0.5, 0.5, 0.5]], "relaxed_in": "r²SCAN", "starting_structure": "a calculated one from the Alexandria database"}, "values": {"sites": {"Au": {"isomer_shift_mm_per_s": null, "quadrupole_splitting_mm_per_s": 0}}}, "ground_state": {"method": "r²SCAN", "program": "dft", "energy_above_hull_meV_per_atom": 160, "magnetic_order": "none"}, "notes_on_the_results": {"notes": ["At Au the isomer shift comes out as +4.26 mm/s.", "By Löwdin's projections, Au's d orbitals hold 9.72 electrons. These counts move charge from anions to cations, so they compare only between sites with like neighbours, and to about 0.03 electron.", "The isomer shift is against a source in Pt, from the density at the nucleus by a straight line that is fitted to the measured shifts of 12 sites. It misses those by nearly a fifth of their range, so the shift isn't given as a value."]}, "run_times": {"this_property": ["r²SCAN single point with electric field gradients, 2 runs (4 atoms, 800 eV cutoff): 32 s (17×17×17 k-mesh) and 64 s (23×23×23 k-mesh) on 4 vCPUs.", "r²SCAN single point (4 atoms, 13×13×13 k-mesh): 10 s on 4 vCPUs (AMD EPYC).", "Together these used 7.1 vCPU-minutes."]}}